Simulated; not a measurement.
{"material": "amorphous Si₁O₁.₂₂N₀.₅₂ on SiGe", "family": "amorphous insulators on silicon, germanium and other cubic channels", "design": {"channel": "SiGe", "host": "Si", "guest": null, "share": 0.5, "nitrogen": 0.3}, "what": "band alignment of amorphous Si₁O₁.₂₂N₀.₅₂ and SiGe(001), as the mean of 10 stacks", "method": "A stack is periodic, with two abrupt interfaces on SiGe(001), and has no native oxide, interlayer, hydrogen or fixed charge. The insulator has just enough extra anions to take the electrons of the faces' cut bonds. The channel is an unstrained, ordered cell of eight atoms, and not a random alloy. The insulator was melted and quenched between the faces by the learned potential PET-MAD, with every mass set to 25 u, under restraints that keep the channel whole, its back bonds free of anions, the anions apart and the film unpolarised. Then r²SCAN relaxed it for up to about eight steps at one k-point, with the channel's inner planes held, and lined up the two sides by the potentials at their atoms. The insulator's edges are medians over 6 cells of the glass alone, which PET-MAD quenched and r²SCAN relaxed. They are from PBE0 with 1/ε∞ of exact exchange, in one snapshot of PET-MAD's zero-point and 300 K vibrations. The channel's edges are HSE06's at r²SCAN's lattice, with the valence edge raised as spin–orbit coupling raises r²SCAN's. The code is our DFT code, but for the channel's lattice and spin–orbit shift and the glass's ε∞, which are VASP's. The optical permittivity is from r²SCAN in VASP.", "check_against_measurements": {"summary": "This method failed its check, against internal photoemission from one group on 12 channels and photoemission from seven groups on silicon. Between channels, a change in the insulator's conduction edge over the channel's valence edge was 0.68 eV off (root mean square), where 0.5 was allowed and predicting no change gives 0.70. A change of insulator was 0.69 eV off for electrons, against 0.64, and 0.87 for holes, against 0.92. Without silica, both were about twice as far off as predicting no change. Against internal photoemission, the conduction edges of insulators other than silica lay 0.5 eV too low on silicon, on average, and 0.5 eV too high on germanium. Barriers for holes were 0.7 eV too high on average, and Al₂O₃'s and HfO₂'s on silicon 0.9 to 2.3 eV too high. Nine of the alloy channels weren't compared, SiGe among them. The channel's gap, which the barrier for electrons subtracts, is unchecked, as are the density, the permittivity and the bonds.", "properties": {}}, "caveats": ["The potential feels no long-range field, and it sets where the ions near the interface end up, and so the interface's dipole. Melting eight pairs again in r²SCAN moved their mean barriers by up to 0.7 eV, and the standard errors leave that out.", "A stack has a gap if r²SCAN gives it over 0.3 eV at its one k-point. The others are averaged in, and the mean is unsound if they are the majority.", "By our own rule, a cell is partly crystallised if its cations' strongest Bragg peak is over half a perfect crystal's. Glassy ones have 0.15 to 0.4 of it, and some lie between.", "The hybrid's gaps of these glasses can miss those of real films by about 2 eV either way. Silica's is 9.9 eV against a measured 8.9 (Afanas'ev and Stesmans, 2000)."], "percent_of_stacks_with_a_gap": 30.0, "channel_gap_ev": 0.881, "values": {"electron_barrier_ev": null, "hole_barrier_ev": null, "insulator_gap_ev": 6.575, "density_g_cm3": 2.412, "optical_permittivity": 2.592}, "standard_errors_of_sampling": {"electron_barrier_ev": 0.256, "hole_barrier_ev": 0.278, "insulator_gap_ev": 0.314, "density_g_cm3": 0.021, "optical_permittivity": 0.024}, "standard_deviation_between_stacks_ev": 0.664, "with_the_glass_edges_from": {"r2scan": {"electron_barrier_ev": null, "hole_barrier_ev": null}, "hse06": {"electron_barrier_ev": null, "hole_barrier_ev": null}, "dielectric_dependent_pbe0_at_rest": {"electron_barrier_ev": null, "hole_barrier_ev": null}}, "partly_crystallised_but_counted_with_the_rest": {"stacks": "0 of 10", "cells_of_the_glass": "0 of 6"}, "definitions": "The barrier for holes is the channel's valence edge less the insulator's, and that for electrons is the insulator's conduction edge less the channel's. By our own rule, the glass's valence edge passes over one filled level for every 20 anions, which in oxides usually puts it 0.2 to 0.7 eV under the highest, and with nitrogen can put it further. Its conduction edge passes over up to as many empty levels that are spread over fewer than ten atoms.", "notes_on_the_results": {"why_null": "Most of this design's stacks have no gap, so charge can cross their interfaces and pin the line-up. The mean barriers are left null, as are those of each stack with no gap."}, "run_times": ["r²SCAN and HSE06 on the channel's crystal in our DFT code (8 atoms): 40 s on 16 vCPUs (AMD EPYC).", "melt, quench and vibrations of the glass with PET-MAD, 6 runs (118 atoms): 2,823 to 2,901 s each on 4 vCPUs (AMD EPYC).", "r²SCAN relaxation of the glass in our DFT code, 6 runs (118 atoms): 81 to 374 s each on 16 vCPUs (AMD EPYC, Intel Xeon).", "levels of the glass in our DFT code, once with HSE06 and twice with dielectric-dependent PBE0, 6 runs (118 atoms): 159 to 203 s each on 16 vCPUs (AMD EPYC).", "melt and quench of the insulator on the channel with PET-MAD, 10 runs (247 atoms): 630 to 1,449 s each on 16 vCPUs (AMD EPYC, Intel Xeon).", "r²SCAN relaxation of the stack in our DFT code, 10 runs (247 atoms): 194 to 382 s each on 16 vCPUs (AMD EPYC, Intel Xeon)."]}